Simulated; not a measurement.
{"formula": "PdPS", "space_group": "Pbcn", "property": "orbital make-up of the electronic states", "method": {"name": "r²SCAN+rVV10, with Löwdin's projections of the states", "program": "our DFT code", "known_error": "In our tests on 61 crystals, our DFT code and VASP agreed within 0.05 eV on a centre and 1 point on a share nine times in ten, but another choice of orbitals often changes a share by 10 to 60% of itself, and typically moves a centre by 0.1 eV, or by 0.3 for an early metal's d and 0.7 for a metal's p."}, "notes": ["Our DFT code projects the states on free atoms' orbitals, made orthogonal by Löwdin's method, and our own script averages over energy, so counts and shares are approximate.", "A shell's centre is the mean energy of the middle 80% of its filled states, over all its element's atoms, and its marks are the means around their 10% and 90% points. Its count includes its share of the bonds, so a formally empty shell has one too.", "Energies are from the valence-band top, and states are counted down to −12 eV, or −17 for P 3p and S 3p. A shell may have gaps between its marks, so its centre is a mean and needn't be a level. Weight in a distant band can pull a mark far out, and the centre too.", "The shares of the highest filled and the lowest empty state are means over any states that are degenerate with them. Those within 0.3 eV can differ, since a flatter band nearby can outweigh that state.", "The rest of the states lies in shells that aren't named, such as most elements' outer s, or in no orbital, as between the atoms. Most metals' empty p shells aren't projected on, so their neighbours' counts and shares take in part of that weight."], "caution": "The crystal's structure or ground state is in some doubt; see the notes after the results.", "structure": {"cell": {"a": 13.397, "b": 5.686, "c": 5.705}, "sites": [["Pd", "8d", 0.1128, 0.2468, 0.1588], ["P", "8d", 0.0815, 0.1305, 0.7811], ["S", "8d", 0.1525, 0.364, 0.5455]], "relaxed_in": "r²SCAN+rVV10", "starting_structure": "a calculated one from the Materials Project"}, "values": {"filled_shells": {"Pd 4d": {"electrons_per_atom": 9.1, "centre_eV": -3.0, "lower_mark_eV": -5.6, "upper_mark_eV": -1.3}, "P 3p": {"electrons_per_atom": 3.3, "centre_eV": -4.55, "lower_mark_eV": null, "upper_mark_eV": -1.2}, "S 3p": {"electrons_per_atom": 4.5, "centre_eV": -3.68, "lower_mark_eV": -7.1, "upper_mark_eV": -0.9}}, "shares_within_0.3_eV_of_the_valence_band_top_percent": {"Pd 4d": 45, "S 3p": 27, "P 3p": 19, "the rest": 9}, "shares_within_0.3_eV_of_the_conduction_band_bottom_percent": {"Pd 4d": 37, "S 3p": 23, "P 3p": 21, "the rest": 20}, "shares_of_the_highest_filled_state_percent": {"Pd 4d": 45, "S 3p": 25, "P 3p": 21, "the rest": 9}, "shares_of_the_lowest_empty_state_percent": {"Pd 4d": 41, "P 3p": 22, "S 3p": 18, "the rest": 19}}, "ground_state": {"method": "r²SCAN+rVV10", "program": "our DFT code", "energy_above_hull_meV_per_atom": 0, "magnetic_order": "none"}, "notes_on_the_results": {"notes": ["Part of P 3p lies far down, among the s bands, which pull its lower mark down to −10.0 eV, so that isn't given as a value.", "The remaining notes are on the crystal's structure and ground state.", "Learned potentials relaxed some other structures of this formula and put them higher, and DFT didn't calculate them, so one may still be lower.", "At its size, the gap in r²SCAN+rVV10 is typically 20 to 40% too narrow, by our tests, and can be under half the real one."]}, "run_times": {"this_property": ["Our DFT code, r²SCAN+rVV10 single point with density of states (24 atoms, 75 k-points, 500-point k-mesh for the density of states): 40 s on 16 vCPUs (AMD EPYC)."]}}